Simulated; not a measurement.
{"formula": "C3H3CsN2O3S", "space_group": "P2_1/c", "property": "band gap", "method": {"name": "HSE06, without phonons or spin–orbit coupling, but for the values that name the coupling", "program": "dft"}, "notes": ["Coordinates of k are in the reciprocal axes of the conventional cell."], "structure": {"cell": {"a": 8.794, "b": 7.986, "c": 9.612, "beta": 91.48}, "sites": [["Cs", "4e", 0.0913, 0.1723, 0.1931], ["C", "4e", 0.4035, 0.7412, 0.5744], ["C", "4e", 0.445, 0.6133, 0.665], ["C", "4e", 0.4602, 0.2118, 0.4887], ["O", "4e", 0.1158, 0.6832, 0.5718], ["O", "4e", 0.2024, 0.5453, 0.1549], ["O", "4e", 0.2121, 0.6111, 0.9081], ["N", "4e", 0.3438, 0.1963, 0.9412], ["N", "4e", 0.4052, 0.0903, 0.849], ["H", "4e", 0.3354, 0.0122, 0.7918], ["H", "4e", 0.3798, 0.5446, 0.7393], ["H", "4e", 0.4417, 0.1165, 0.5657], ["S", "4e", 0.22, 0.6774, 0.0492]], "relaxed_in": "r²SCAN+rVV10", "starting_structure": "a measured one from the Crystallography Open Database"}, "values": {"band_gap_eV": 5.92, "gap_type": "indirect, but nearly direct", "valence_top_at": "zone-boundary point k = (0.5, 0.5, 0)", "conduction_bottom_at": "Γ", "least_direct_gap_eV": 5.94, "least_direct_gap_at": "Γ", "band_gap_with_spin_orbit_eV": 5.91}, "ground_state": {"method": "r²SCAN+rVV10", "program": "dft", "energy_above_hull_meV_per_atom": 215, "band_gap_eV": 4.95, "magnetic_order": "none"}, "notes_on_the_results": {"notes": ["The gap with spin–orbit coupling is HSE06's, less the 0.01 eV that the coupling takes from the gap in r²SCAN on this structure."], "on_the_method": {"known_error": "In our tests on crystals other than halides to which it gave 4 to 6 eV, HSE06 missed 14 measured band gaps by 0.4 eV on average, nearly always too narrow, and 28 edges of absorption by as much, either way."}}, "run_times": {"this_property": ["HSE06 single point with band energies (52 atoms, 8 k-points, bands at 5 k-points): 62 s on 16 vCPUs (AMD EPYC).", "r²SCAN single point, 2 runs (52 atoms): 11 s (3×3×3 k-mesh) and 19 s (75 k-points) on 16 vCPUs (AMD EPYC).", "r²SCAN single point with band energies, 2 runs (52 atoms, 3×3×3 k-mesh): 20 s (bands at 38 k-points) and 31 s (bands at 69 k-points) on 16 vCPUs (AMD EPYC).", "r²SCAN+SOC single point with band energies (52 atoms, 3×3×3 k-mesh, with a search for the band edges over many further k-points): 54 s on 16 vCPUs (AMD EPYC).", "Together these used 53 vCPU-minutes.", "Of these, the runs added for a study of the band edges with spin–orbit coupling (methods run: r²SCAN, r²SCAN+SOC) used 36 vCPU-minutes.", "A calculation may also rest on runs that weren't added for it."]}}